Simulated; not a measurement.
{"formula": "BeAlH5", "space_group": "P2_1", "property": "effective masses", "method": {"name": "r²SCAN without spin–orbit coupling or phonons, as the bare bands' conductivity masses, averaged over each edge's carriers at 300 K", "program": "The DFT code and BoltzTraP2 26.3.1", "known_error": "In our tests against HSE06 with spin–orbit coupling, r²SCAN's mean masses were 8% off for the electrons of 12 semiconductors and 13% off for the holes of nine, which were mostly too light."}, "notes": ["A carrier's mass is the harmonic mean over directions.", "The distance to the next band is the least at one k-point, among the states within 0.1 eV of the edge.", "The remaining notes are on the crystal's structure and ground state.", "The gap in r²SCAN is typically 20 to 30% too narrow, by our tests."], "values": {"electron_mass_mₑ": 1.4, "electron_masses_by_direction_mₑ": {"at 12° from c": 0.73, "at 12° from the normal to the bc plane": 2.2, "along b": 2.7}, "electron_density_of_states_mass_mₑ": 2.2, "effective_density_of_conduction_states_at_300_K_per_cm3": 8.1e+19, "conduction_bottom_at": "Γ", "distance_to_the_next_conduction_band_eV": 1.46, "hole_mass_mₑ": 1.5, "hole_masses_by_direction_mₑ": {"normal to the bc plane": 0.81, "along b": 1.4, "along c": 14}, "hole_density_of_states_mass_mₑ": 2.2, "effective_density_of_valence_states_at_300_K_per_cm3": 8.2e+19, "valence_top_at": "Γ", "distance_to_the_next_valence_band_eV": 0.39}, "structure": {"cell": {"a": 4.655, "b": 4.276, "c": 6.214, "beta": 92.83}, "sites": [["Be", "2a", 0.0022, 0, 0.1202], ["Al", "2a", 0.2439, 0.7398, 0.5008], ["H", "2a", 0.0545, 0.0466, 0.5897], ["H", "2a", 0.1239, 0.2648, 0.017], ["H", "2a", 0.2383, 0.5844, 0.7555], ["H", "2a", 0.2508, 0.8922, 0.2452], ["H", "2a", 0.4493, 0.435, 0.4198]], "relaxed_in": "r²SCAN", "starting_structure": "a calculated one from the Alexandria database"}, "ground_state": {"method": "r²SCAN", "program": "dft", "energy_above_hull_meV_per_atom": 13, "magnetic_order": "none"}, "run_times": {"this_property": ["r²SCAN single point with band energies, 5 runs (14 atoms, 72 k-points): from 6 s (bands at 284 k-points) to 9 s (bands at 320 k-points) on 16 vCPUs (Intel Xeon), summing to 36 s.", "r²SCAN single point with band energies (14 atoms, 72 k-points, bands at 1 k-point): 6 s on 4 vCPUs (Intel Xeon).", "BoltzTraP2, band interpolation and Boltzmann transport (14 atoms, 3 bands, 641 irreducible k-points): 9 s on 4 vCPUs (AMD EPYC).", "Together these used 11 vCPU-minutes."]}}